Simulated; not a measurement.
{"formula": "TeO2", "space_group": "Pbca", "property": "surface energy and band edges", "of": {"face": "(1 0 6)", "termination": "O (out of TeO), with TeO (out of TeO2) at 0.16 Å, O at 0.48 Å, O (out of TeO2) at 0.90 Å, Te (out of TeO) at 1.06 Å and TeO at 1.91 Å beneath it as cut"}, "method": {"name": "r²SCAN+rVV10 on a slab", "program": "dft", "known_error": "In our r²SCAN tests on ten faces, ionisation energies were 0.8 eV too low on average and up to 1.7 (MgO and ZnO), and seven faces' affinities 0.4 eV off on average and up to 1.2; the surface energy is untested."}, "notes": ["Layers, chains or molecules can stay where the learned potential left them, with forces under the limit, so the outer atoms' moves are unsure.", "The cut isn't flat, but goes round some atoms.", "The cut breaks 2.1 Te–O (2.15 Å) bonds per nm², for the two new faces together.", "The slab is bare and stoichiometric. A learned potential (PET-OMat) chose its cut and starting positions, from which r²SCAN+rVV10 relaxed it, with its middle held. A reconstruction may have been missed.", "The values leave out spin–orbit coupling.", "The remaining notes are on the crystal's structure and ground state.", "A real form can lie above another if it is made at high pressure or temperature. DFT can also misrank two forms, as r²SCAN puts rutile above anatase, and hcp Co above bcc.", "The gap in r²SCAN+rVV10 is typically 20 to 30% too narrow, by our tests."], "structure": {"cell": {"a": 5.358, "b": 5.611, "c": 12.159}, "sites": [["Te", "8c", 0.0205, 0.123, 0.1177], ["O", "8c", 0.139, 0.1697, 0.9715], ["O", "8c", 0.2137, 0.0808, 0.6666]], "relaxed_in": "r²SCAN+rVV10", "starting_structure": "a measured one from the Crystallography Open Database", "slab": {"atoms": 216, "thickness_A": 17.1, "surface_cell": {"a": 5.61, "b": 34.37, "gamma": 90.0}}}, "values": {"surface_energy_J_per_m2": 0.34, "ionisation_energy_eV": 6.15, "electron_affinity_eV": 3.59, "gap_at_face_eV": 2.56, "tensile_surface_stress_averaged_over_directions_N_per_m": 0.4, "outer_atoms_move_out_from_slab_middle_A": {"O": -0.03}}, "ground_state": {"method": "r²SCAN+rVV10", "program": "dft", "energy_above_hull_meV_per_atom": 7, "magnetic_order": "none"}, "notes_on_the_results": {"notes": ["A calculation of the band edges in HSE06 failed.", "Another cut of this face gives 0.34 J/m².", "The remaining notes are on the crystal's structure and ground state.", "The crystal lies 7 meV per atom above another structure of this formula, a measured one (COD 1530871) in space group P4_32_12, whose strongest bonds, judged by their lengths, form a three-dimensional network."]}, "run_times": {"this_property": ["The learned potential PET-OMat, first guess at the structure, which DFT may not use (24 atoms): 10 s on 4 vCPUs (AMD EPYC).", "The learned potential PET-OMat, screening and relaxations of candidate slabs, 5 runs: from 11 s (at most 128 atoms) to 7.8 min (at most 128 atoms, 13 faces) on 16 vCPUs, summing to 21 min.", "r²SCAN+rVV10 relaxation in a fixed cell, 9 runs (cell with vacuum): from 29 s (24 atoms, 9 k-points, 4 steps) to 84 min (216 atoms, 3 k-points, 10 steps) on 16 vCPUs (AMD EPYC), summing to 2.8 h.", "r²SCAN+rVV10 relaxation in a fixed cell (216 atoms, 3 k-points, cell with vacuum, 11 steps): 70 min on 32 vCPUs (AMD EPYC).", "r²SCAN+rVV10 single point, 5 runs: from 31 s (24 atoms, 32 k-points) to 61 s (48 atoms, 3 k-points, cell with vacuum) on 4 vCPUs (AMD EPYC), summing to 3.6 min.", "r²SCAN+rVV10 single point, 11 runs: from 15 s (24 atoms, 52 k-points) to 13 min (144 atoms, 4 k-points, cell with vacuum) on 16 vCPUs (AMD EPYC), summing to 35 min.", "r²SCAN+rVV10 single point, 2 runs (216 atoms, 4 k-points, cell with vacuum): 6.2 to 13 min each on 32 vCPUs (AMD EPYC).", "r²SCAN+rVV10 single point with band energies, 3 runs (cell with vacuum): from 1.8 min (48 atoms, 16 k-points, bands at 28 k-points) to 5.4 min (72 atoms, 8 k-points, bands at 18 k-points) on 16 vCPUs (AMD EPYC), summing to 9.9 min.", "r²SCAN+rVV10 single point with band energies, 2 runs (24 atoms, bands at 1 k-point): 22 s (18 k-points) and 27 s (24 k-points) on 4 vCPUs (AMD EPYC).", "r²SCAN+rVV10 single point with band energies, 2 runs (216 atoms, 4 k-points, bands at 13 k-points, cell with vacuum): 19 to 53 min each on 32 vCPUs (AMD EPYC).", "HSE06 single point with band energies (24 atoms, 24 k-points, bands at 1 k-point): 2.3 min on 16 vCPUs (AMD EPYC).", "HSE06 single point, 3 runs (cell with vacuum): from 1.8 min (24 atoms, 9 k-points) to 8.8 min (48 atoms, 3 k-points) on 16 vCPUs (AMD EPYC), summing to 17 min.", "HSE06 single point, out of memory, 2 runs (144 atoms, 3 k-points, cell with vacuum): 57 to 83 s each on 16 vCPUs (AMD EPYC).", "Together these used 154 vCPU-hours.", "These runs were for 5 cuts of its faces together."]}}